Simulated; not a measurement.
{"material": "amorphous SiO₂/largely crystalline HfO₂ with an oxide layer of 75% Lu and 25% Sr", "family": "dipole layers between amorphous silica and largely crystalline hafnia", "design": {"dopant": "Lu", "codopant": "Sr", "share": 25}, "added_cations_1e14_per_cm2": {"Lu": 5.44, "Sr": 1.81}, "method": "Learned potentials made this structure. NEP89 quenched the two films, and PET-MAD relaxed them, and then, with every mass set to 25 u, melted the middle of the stack at 5000 K, held it at 3200 K for 4.5 ps, cooled it to 1400 K in 9 ps and then to 100 K, and relaxed it. r²SCAN at 500 eV (PAW, Γ point, dipole correction) then relaxed it for up to 12 steps, towards 0.12 eV/Å. Atoms tagged 0 stayed where the potentials put them, and those tagged 2 moved as one body. The undoped stacks' and crystalline oxides' values were calculated beforehand in the DFT code, with the same PAW files. A threshold shift is the vacuum step of a blank, which is the same stack with a layer of HfO₂, less this stack's.", "check_against_measurements": "This method missed its check: for six elements, differences between mean shifts were 0.32 V off, where 0.25 was allowed and predicting no change gives 0.44. That supports a large change's direction, and not its size. The other quantities are unchecked. No measured shift was compared for Lu. Measured with Sr alone, in other stacks: the most negative of five caps of unknown dose (Kirsch et al., Applied Physics Letters, 2008), whose shifts were 0.25 to 0.6 V in size (Sivasubramani et al., VLSI Symposium 2007).", "limits": "There is no silicon channel, gate metal or fixed charge, and the layer was put at the interface by hand. The potentials have no explicit long-range electrostatics. PET-MAD's energies favour large dipoles more than r²SCAN's do, so it probably exaggerates differences between layers. The slab's free faces can set its gap. The melt's height is fixed by an assumed volume for each oxide, which the added thickness mostly repeats.", "note": "This is one small glass. Its step scatters from glass to glass by 0.6 to 1.2 V, depending on the layer, so only the mean of many is a prediction. A state's shares are as the DFT code divides it among the atoms, and another division would give other shares.", "zero_of_the_shifts": "The blank only adds HfO₂ to HfO₂, which should shift nothing, yet its vacuum step lies 0.26 ± 0.05 V from that of the stack with no layer, for an unknown cause. So the zero of these shifts is unsure by about that much, and those from the blank were mostly more negative than the measured ones.", "threshold_shift_of_all_cells_V": {"mean": -0.418, "standard_error": 0.079, "cells": 126, "mean_from_the_stack_with_no_layer": -0.154}, "r2SCAN": {"vacuum_step_hafnia_less_silica_eV": 0.875, "slab_gap_eV": 3.039, "highest_filled_state_shares": {"O": 0.82, "Si": 0.0, "Hf": 0.01, "Sr": 0.02, "Lu": 0.15}, "lowest_empty_state_shares": {"O": 0.69, "Si": 0.24, "Hf": 0.0, "Sr": 0.07, "Lu": 0.0}, "threshold_shift_V": -1.609, "largest_force_left_eV_per_angstrom": 0.098, "dopants": {"Lu": {"effective_coordination_number": 5.31, "oxygen_bond_angstrom": 2.209, "share_of_its_oxygens_on_Si": 0.45, "share_of_its_oxygens_on_Hf": 0.45}, "Sr": {"effective_coordination_number": 5.05, "oxygen_bond_angstrom": 2.607, "share_of_its_oxygens_on_Si": 0.73, "share_of_its_oxygens_on_Hf": 0.18}}, "Si_O_Si_bridges": 41, "oxygens_on_one_Si": 14, "O_O_bonds": 0}, "structure_from_the_learned_potentials": {"cell_angstrom": [10.5, 10.5, 29.0], "elements": "O O Si O O O O O O O Si O O O Si Si O O Si Si O O Si Si O O Si O Si Si O Si Si Si Si Si O Si Si O Si O Si O O O O O Si O O O O O O Si O O O O O O O Si O O Si O O O O O O Hf Hf Hf O O O Hf O O O O O Hf O O O Hf Hf Hf O O O Hf O O O O O Hf O O O O O O O Hf O O O O Hf O Hf O O Hf Hf O O O Hf O O O O O Hf O Hf Hf Hf Hf O Hf O O O Hf O Hf O Sr O Lu Lu Lu O O Sr O O O O O O Lu Lu Lu O", "tags": "1010001011010010111101101000001110001111111110101111000010000010000101112211222121112211111212222121121221212212111112122111222222211112111222211111111111111111111", "positions_angstrom": [[8.316, 8.778, 9.994], [10.096, 2.97, 6.066], [1.009, 9.616, 11.1], [10.276, 7.886, 8.189], [8.275, 9.634, 7.546], [0.673, 5.413, 7.308], [5.827, 3.702, 10.729], [6.567, 9.819, 5.401], [1.173, 6.282, 9.729], [3.374, 0.99, 13.534], [7.968, 6.648, 6.415], [4.156, 3.759, 13.084], [10.433, 0.871, 7.611], [6.603, 4.826, 8.407], [5.573, 3.514, 12.412], [10.237, 1.318, 6.056], [9.587, 2.16, 13.041], [7.613, 8.205, 16.453], [9.61, 1.225, 11.782], [1.556, 5.127, 10.839], [8.426, 7.992, 5.559], [3.568, 1.783, 10.975], [9.782, 1.774, 14.635], [3.906, 7.888, 7.965], [4.507, 7.611, 12.115], [9.047, 0.356, 5.432], [1.273, 0.52, 8.442], [5.052, 3.951, 6.586], [8.095, 9.594, 5.933], [8.754, 8.41, 8.498], [9.081, 2.08, 10.474], [3.98, 8.735, 11.125], [3.091, 2.664, 9.736], [2.573, 0.771, 5.902], [4.541, 2.48, 7.036], [5.128, 10.182, 6.066], [2.433, 9.071, 11.547], [5.22, 1.558, 16.513], [8.738, 8.898, 11.567], [8.264, 4.591, 10.419], [6.722, 4.969, 10.085], [4.805, 10.15, 11.449], [4.257, 1.03, 12.251], [2.753, 4.191, 10.114], [5.743, 1.812, 12.394], [2.347, 10.496, 7.337], [8.481, 0.018, 11.832], [4.578, 6.407, 7.816], [9.492, 3.647, 10.069], [1.783, 5.781, 12.252], [6.388, 6.274, 10.921], [0.305, 4.048, 10.866], [7.896, 7.128, 7.984], [5.435, 1.147, 6.748], [3.135, 2.264, 6.24], [9.962, 4.317, 7.028], [7.877, 8.09, 12.635], [4.354, 2.448, 8.643], [2.32, 7.533, 7.726], [6.473, 6.124, 6.058], [8.878, 5.3, 6.305], [1.109, 0.936, 5.221], [4.09, 8.459, 9.505], [0.96, 6.769, 8.202], [9.624, 3.639, 8.475], [4.681, 8.892, 6.952], [5.628, 5.337, 7.209], [1.798, 1.906, 9.098], [3.78, 10.468, 5.142], [10.339, 8.603, 11.609], [8.246, 2.122, 19.203], [1.001, 9.847, 9.496], [5.781, 5.644, 21.847], [7.036, 2.142, 23.428], [1.049, 5.506, 19.756], [6.394, 1.746, 19.762], [8.504, 5.646, 22.034], [5.782, 2.143, 21.846], [5.744, 0.393, 23.803], [0.429, 9.126, 19.657], [5.742, 7.399, 23.803], [1.626, 1.187, 18.732], [4.263, 0.635, 20.141], [10.112, 3.04, 17.857], [0.489, 3.895, 23.795], [9.62, 7.394, 22.321], [5.261, 1.982, 18.123], [4.987, 5.83, 17.49], [10.432, 7.268, 20.159], [4.223, 9.22, 19.378], [0.094, 2.154, 19.573], [7.038, 9.141, 23.428], [6.71, 10.273, 19.434], [3.256, 2.145, 22.043], [5.784, 9.139, 21.845], [9.619, 3.894, 22.32], [0.49, 0.394, 23.796], [8.393, 5.052, 16.901], [8.506, 9.143, 22.035], [3.396, 7.05, 15.746], [4.348, 3.798, 20.197], [4.368, 7.397, 22.333], [9.499, 8.842, 18.238], [8.185, 7.392, 23.851], [2.931, 3.894, 23.855], [4.544, 7.484, 20.251], [5.743, 3.897, 23.804], [1.67, 3.541, 19.841], [8.183, 3.894, 23.847], [1.781, 9.143, 23.428], [9.958, 0.305, 20.235], [0.489, 7.394, 23.796], [3.693, 1.079, 16.266], [6.649, 4.081, 19.413], [8.45, 4.101, 18.648], [9.765, 4.203, 20.172], [3.222, 2.481, 19.044], [0.532, 5.638, 21.839], [5.389, 2.939, 15.621], [1.782, 5.642, 23.427], [7.038, 5.644, 23.428], [0.754, 8.166, 15.547], [2.298, 9.03, 18.894], [5.813, 8.512, 14.35], [9.619, 0.395, 22.322], [3.254, 9.147, 22.042], [2.93, 0.395, 23.858], [3.254, 5.646, 22.041], [0.529, 2.142, 21.841], [8.185, 0.393, 23.85], [4.37, 0.395, 22.334], [3.07, 3.545, 17.379], [6.198, 6.928, 12.919], [5.313, 7.446, 16.047], [7.416, 8.656, 18.472], [4.37, 3.897, 22.331], [5.271, 8.711, 17.745], [2.927, 5.528, 17.132], [7.035, 6.896, 19.201], [0.531, 9.14, 21.84], [8.502, 2.144, 22.034], [1.783, 2.144, 23.427], [2.928, 7.394, 23.856], [5.318, 5.657, 19.522], [6.152, 6.082, 14.798], [6.522, 1.284, 10.122], [0.712, 5.731, 17.687], [0.054, 4.103, 16.081], [7.097, 4.195, 15.236], [7.458, 9.758, 14.997], [9.376, 0.243, 14.889], [6.413, 0.545, 16.156], [1.564, 10.345, 16.272], [10.112, 5.831, 14.895], [0.82, 2.128, 15.122], [2.089, 4.743, 15.34], [8.825, 2.903, 15.291], [6.775, 4.347, 13.076], [0.584, 0.577, 11.664], [9.739, 7.159, 16.527], [1.505, 6.54, 14.261], [3.184, 2.81, 14.834], [2.897, 5.883, 19.134]]}, "structure_after_r2SCAN": {"cell_angstrom": [10.5, 10.5, 29.0], "elements": "O O Si O O O O O O O Si O O O Si Si O O Si Si O O Si Si O O Si O Si Si O Si Si Si Si Si O Si Si O Si O Si O O O O O Si O O O O O O Si O O O O O O O Si O O Si O O O O O O Hf Hf Hf O O O Hf O O O O O Hf O O O Hf Hf Hf O O O Hf O O O O O Hf O O O O O O O Hf O O O O Hf O Hf O O Hf Hf O O O Hf O O O O O Hf O Hf Hf Hf Hf O Hf O O O Hf O Hf O Sr O Lu Lu Lu O O Sr O O O O O O Lu Lu Lu O", "tags": "1010001011010010111101101000001110001111111110101111000010000010000101112211222121112211111212222121121221212212111112122111222222211112111222211111111111111111111", "positions_angstrom": [[8.326, 8.819, 9.981], [10.096, 2.97, 6.066], [1.049, 9.663, 11.073], [10.276, 7.886, 8.189], [8.275, 9.634, 7.546], [0.673, 5.413, 7.308], [6.01, 3.642, 10.689], [6.567, 9.819, 5.401], [1.178, 6.268, 9.707], [3.504, 0.936, 13.51], [7.968, 6.648, 6.415], [4.41, 3.733, 13.01], [10.433, 0.871, 7.611], [6.603, 4.826, 8.407], [5.82, 3.39, 12.379], [10.237, 1.318, 6.056], [9.708, 2.247, 12.988], [7.845, 8.17, 16.195], [9.669, 1.301, 11.749], [1.633, 5.114, 10.779], [8.426, 7.992, 5.559], [3.599, 1.742, 10.962], [9.995, 1.78, 14.554], [3.906, 7.888, 7.965], [4.442, 7.581, 12.082], [9.047, 0.356, 5.432], [1.273, 0.52, 8.442], [5.052, 3.951, 6.586], [8.095, 9.594, 5.933], [8.754, 8.41, 8.498], [9.088, 2.152, 10.463], [3.982, 8.727, 11.098], [3.112, 2.634, 9.742], [2.573, 0.771, 5.902], [4.541, 2.48, 7.036], [5.128, 10.182, 6.066], [2.462, 9.126, 11.533], [5.571, 1.511, 16.32], [8.813, 8.964, 11.533], [8.371, 4.752, 10.363], [6.788, 4.977, 10.074], [4.864, 10.101, 11.374], [4.348, 0.978, 12.203], [2.804, 4.176, 10.046], [5.855, 1.692, 12.278], [2.347, 10.496, 7.337], [8.553, 0.077, 11.798], [4.578, 6.407, 7.816], [9.531, 3.709, 10.076], [1.977, 5.797, 12.135], [6.404, 6.285, 10.883], [0.377, 4.046, 10.846], [7.896, 7.128, 7.984], [5.435, 1.147, 6.748], [3.135, 2.264, 6.24], [9.962, 4.317, 7.028], [7.963, 8.176, 12.607], [4.354, 2.448, 8.643], [2.32, 7.533, 7.726], [6.473, 6.124, 6.058], [8.878, 5.3, 6.305], [1.109, 0.936, 5.221], [4.092, 8.464, 9.481], [0.96, 6.769, 8.202], [9.624, 3.639, 8.475], [4.681, 8.892, 6.952], [5.628, 5.337, 7.209], [1.807, 1.894, 9.099], [3.78, 10.468, 5.142], [10.394, 8.641, 11.57], [8.678, 2.136, 18.888], [1.021, 9.824, 9.463], [6.169, 5.579, 21.561], [7.424, 2.077, 23.143], [1.426, 5.435, 19.506], [6.841, 1.784, 19.513], [8.892, 5.581, 21.748], [6.17, 2.078, 21.561], [6.132, 0.328, 23.518], [0.708, 9.047, 19.384], [6.13, 7.334, 23.517], [1.989, 1.153, 18.407], [4.575, 0.561, 19.835], [10.547, 3.116, 17.615], [0.877, 3.83, 23.509], [10.009, 7.33, 22.036], [5.697, 1.992, 17.889], [5.345, 5.796, 17.225], [10.747, 7.19, 19.891], [4.424, 9.154, 19.168], [0.483, 2.111, 19.285], [7.426, 9.076, 23.143], [7.188, 10.336, 19.217], [3.645, 2.08, 21.757], [6.173, 9.074, 21.559], [10.007, 3.829, 22.035], [0.878, 0.329, 23.51], [8.767, 5.142, 16.677], [8.894, 9.078, 21.749], [3.678, 7.095, 15.603], [4.755, 3.714, 19.899], [4.756, 7.332, 22.047], [9.767, 8.782, 17.979], [8.574, 7.328, 23.566], [3.319, 3.83, 23.569], [4.864, 7.419, 19.979], [6.131, 3.832, 23.518], [2.076, 3.477, 19.562], [8.572, 3.83, 23.561], [2.169, 9.078, 23.143], [10.334, 0.261, 19.949], [0.877, 7.329, 23.51], [4.027, 1.051, 16.2], [7.073, 4.08, 19.159], [8.872, 4.113, 18.396], [10.164, 4.157, 19.923], [3.611, 2.401, 18.733], [0.92, 5.574, 21.553], [5.699, 2.87, 15.401], [2.17, 5.577, 23.141], [7.426, 5.58, 23.142], [1.01, 8.229, 15.321], [2.548, 8.941, 18.602], [5.905, 8.567, 14.205], [10.008, 0.33, 22.037], [3.642, 9.082, 21.757], [3.318, 0.33, 23.572], [3.643, 5.581, 21.755], [0.917, 2.077, 21.555], [8.574, 0.328, 23.564], [4.758, 0.33, 22.048], [3.452, 3.527, 17.074], [6.226, 7.068, 12.83], [5.597, 7.446, 15.934], [7.702, 8.686, 18.244], [4.759, 3.832, 22.046], [5.55, 8.738, 17.566], [3.239, 5.515, 16.91], [7.336, 6.925, 18.966], [0.919, 9.075, 21.555], [8.89, 2.079, 21.749], [2.171, 2.079, 23.141], [3.317, 7.33, 23.57], [5.685, 5.604, 19.283], [6.361, 6.075, 14.538], [6.608, 1.226, 10.037], [1.084, 5.755, 17.436], [0.356, 4.164, 15.818], [7.356, 4.202, 15.107], [7.726, 9.703, 14.726], [9.627, 0.228, 14.704], [6.727, 0.481, 15.92], [1.9, 10.341, 16.005], [10.428, 5.891, 14.642], [1.053, 2.141, 14.943], [2.395, 4.77, 15.111], [9.057, 2.873, 15.285], [7.135, 4.0, 13.011], [0.634, 0.639, 11.583], [10.008, 7.176, 16.313], [1.831, 6.625, 14.108], [3.447, 2.827, 14.782], [3.277, 5.812, 18.9]]}, "run_times": ["melt and quench of 2 cells with the learned potential PET-MAD, 64 runs (163 atoms): 2,035 to 5,457 s each on 4 vCPUs (AMD EPYC, Intel Xeon).", "r²SCAN relaxation, 127 runs (163 atoms): 138 to 1,285 s each on 16 vCPUs (AMD EPYC, Intel Xeon).", "HSE06 single point, 4 runs (163 atoms): 678 to 1,212 s each on 16 vCPUs (Intel Xeon)."]}